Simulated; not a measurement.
{"material": "A free film of rhombohedral (R3) HfO2 with (111) faces, 5 layers of cations thick, at its crystal's own lattice, with 1 × (F⁻ added on the polarisation's positive face and O replaced by F on its negative one) in the cell", "series": ["A free film of rhombohedral (R3) HfO2 with (111) faces, 5 layers of cations thick, at its crystal's own lattice. What changes is what cancels the polarisation's bound charge."], "method": "Plane-wave PAW DFT in VASP 6.6.1, with static nuclei and a 600 eV cutoff, on a neutral periodic film of Hf20O39F2 with 14 Å of vacuum and a dipole correction. It was cut from the crystal's r²SCAN+rVV10 structure (indexed on a cell of 5.103, 5.103 and 5.103 Å at 88.7°, 88.7° and 88.7°), with a face of 7.132 × 7.132 Å at 60.0°. Energies are on a 1×2 k-mesh that is shifted off Γ. Levels are on a 2×2 one with Γ, which can miss a band's edge, and so are HSE06's energies, as differences from r²SCAN+rVV10's. One-shot HSE06 is HSE06's energy and levels on r²SCAN+rVV10's orbitals, without self-consistency. There is no vibrational energy, substrate or electrode. The learned potential PET-MAD, with an electrostatic term of ours, relaxed 809 arrangements of a face on 1 cut of the crystal, with the inside held, and then 39 whole films. With its steps, r²SCAN+rVV10 relaxed 3 structures, and this is the lowest that keeps the phase. The others ended +0.18 and -0.64 eV from it. No larger cell was searched, and no other phase unless the film fell into it. Every atom was free, with no symmetry. The other functionals' values are single points on that structure and on its crystal's. By our own marks, a film keeps its phase if at most a twentieth of its middle layers' bonds break, as few are new, and as vectors they lie within 0.25 Å of the crystal's on average. A bond that moves by over 1.2 Å counts as broken.", "known_errors": ["We have no measured energy for this sort of ending.", "The crystals' ionisation energies in HSE06, one-shot or self-consistent, against 9 from photoemission on oxides and GaN: 7% off on average (our mark is 10%), and 3 are too large in size; the changes between them are 71% off (mark 50%), and 24 of 27 go the right way. This missed our marks.", "A search with twice the effort, from another seed, found a lower form, by over 0.02 J/m², in 3 of 34 films with an ending or moved ions that keep their phase. The largest gain was 0.09 J/m², or 8% of their mean surface energy.", "The records give the forms so found, but a film with no such start may have missed as much.", "In PBEsol, Quantum ESPRESSO's energies for each area differ from VASP's by 1.1% on average, in 82 of our bare films.", "On average over the 348 of our bare HfO2 films that had both, one-shot HSE06 differs from self-consistent HSE06 by 0.3% in the energy for each area, +0.05 eV (+0.6%) in the ionisation energy and +0.13 eV (+2.5%) in the gap.", "Another code, our DFT code, with its own PAW files, puts the polar, antipolar and tetragonal crystals' r²SCAN+rVV10 energies over the monoclinic's within 2.1 meV per cation of VASP's, and within 3.5%."], "doubts": ["Some of these results are doubtful; see the notes after them."], "thickness_at_the_crystal's_density_nm": 1.51, "r²SCAN+rVV10_polarisation": {"the_crystal's_bound_charge_by_formal_charges": "1.14 e on each face of the cell (41 μC/cm²), positive on the top", "opposite_charge_of_the_moved_ions_e": 1, "cations'_mean_shift_against_the_anions_along_x_y_and_the_normal_A": {"in_the_crystal": [0.0, 0.0, 0.214], "in_the_film's_middle": [-0.007, -0.024, 0.216]}, "about_that_shift": "The film's is the crystal's, plus the mean change in each middle cation's offset from the centre of the 8 anions that are its nearest in the unstrained crystal.", "that_shift_in_the_middle_along_the_crystal's_as_percent_of_it": 101}, "levels_eV": {"the_top's_vacuum_over_the_bottom's": {"r²SCAN+rVV10": 0.55, "r²SCAN": 0.55, "PBEsol": 0.5, "LDA": 0.48}, "about_the_edges": "Against the vacuum beside each face. The film's own edges are its last filled and first empty levels, wherever in the film they lie. The crystal's edges are those of the bulk, placed by the mean potential at the middle layers' cations, so they leave out surface states and confinement.", "the_film's_own_edges": {"r²SCAN+rVV10": {"top": {"ionisation_energy": 7.69, "electron_affinity": 3.22}, "bottom": {"ionisation_energy": 7.14, "electron_affinity": 2.67}, "gap": 4.48}, "one-shot HSE06": {"top": {"ionisation_energy": 8.44, "electron_affinity": 2.72}, "bottom": {"ionisation_energy": 7.89, "electron_affinity": 2.17}, "gap": 5.73}}, "the_crystal's_edges": {"r²SCAN+rVV10": {"top": {"ionisation_energy": 7.95, "electron_affinity": 3.35}, "bottom": {"ionisation_energy": 7.4, "electron_affinity": 2.8}, "gap": 4.6}, "one-shot HSE06": {"top": {"ionisation_energy": 8.7, "electron_affinity": 2.85}, "bottom": {"ionisation_energy": 8.15, "electron_affinity": 2.3}, "gap": 5.84}}}, "r²SCAN+rVV10_structure": {"about": "Coordinations are Hoppe's effective ones, with their weighted bond lengths. An anion's charge is Bader's, with its hydrogens'. A face's anions are those down to 1.2 Å under its outer layer of cations.", "space_group_within_0.05_A": "P1", "its_cut_leaves_two_like_faces": false, "the_crystal": {"coordination": 6.8, "bond_A": 2.134, "bader_charge_e": 2.67, "anions": ["4 O on 3 cations at 2.08 Å, -1.32 e", "4 O on 4 cations at 2.19 Å, -1.35 e"]}, "layers_of_cations_from_the_top": {"coordination": [5.9, 6.8, 6.7, 6.8, 6.0], "bond_A": [2.105, 2.122, 2.131, 2.124, 2.101], "bader_charge_e": [2.65, 2.66, 2.66, 2.67, 2.65]}, "spacings_between_them_A": [2.968, 2.984, 3.01, 2.946], "their_changes_from_the_crystal's_percent": [-1.5, -1.0, -0.1, -2.2], "each_face's_anions_and_any_foreign_ones_inside": {"top": ["1 F on 1 cation at 1.93 Å, -0.71 e", "1 O on 2 cations at 1.98 Å, -1.24 e", "4 O on 3 cations at 2.14 Å, -1.33 e", "2 O on 4 cations at 2.16 Å, -1.34 e"], "bottom": ["1 F on 2 cations at 2.15 Å, -0.77 e", "1 O on 2 cations at 2.00 Å, -1.27 e", "4 O on 3 cations at 2.13 Å, -1.33 e", "2 O on 4 cations at 2.16 Å, -1.33 e"]}, "cell_A": [[7.132, 0.0, 0.0], [3.566, 6.176, 0.0], [0.0, 0.0, 28.8]], "fractional_positions": {"F": "0.7562 0.9299 0.7572; 0.6495 0.8887 0.2428", "O": "0.3463 0.0366 0.7313; 0.0026 0.4888 0.7301; 0.5283 0.4614 0.7241; 0.0036 0.0084 0.7015; 0.6737 0.6803 0.6761; 0.1967 0.6180 0.6710; 0.5931 0.0973 0.6656; 0.1183 0.2819 0.6550; 0.7249 0.3611 0.6306; 0.3338 0.8485 0.6290; 0.8753 0.7972 0.6167; 0.3496 0.3490 0.5914; 0.0127 0.0141 0.5724; 0.5375 0.9550 0.5666; 0.9390 0.4500 0.5627; 0.4705 0.6199 0.5579; 0.6653 0.1965 0.5241; 0.1212 0.6710 0.5210; 0.2049 0.1406 0.5157; 0.6793 0.6710 0.4876; 0.3468 0.3249 0.4674; 0.2703 0.8202 0.4590; 0.7976 0.9619 0.4551; 0.9211 0.2706 0.4538; 0.0313 0.5697 0.4221; 0.5225 0.4766 0.4182; 0.4724 0.9888 0.4137; 0.0258 0.9633 0.3806; 0.6972 0.6205 0.3647; 0.6306 0.1654 0.3598; 0.1193 0.2719 0.3572; 0.2839 0.5752 0.3464; 0.3913 0.8956 0.3188; 0.8556 0.8034 0.3171; 0.8123 0.3086 0.3074; 0.3808 0.2614 0.2784; 0.0351 0.9591 0.2623; 0.9921 0.4850 0.2605; 0.4683 0.5795 0.2550", "Hf": "0.3313 0.3015 0.7048; 0.3515 0.7902 0.6995; 0.8504 0.3405 0.6982; 0.8692 0.8055 0.6971; 0.6808 0.6525 0.6021; 0.6849 0.1313 0.5980; 0.1968 0.6757 0.5968; 0.2051 0.1574 0.5907; 0.0002 0.0077 0.4979; 0.5305 0.0054 0.4921; 0.4646 0.5305 0.4916; 0.0125 0.4666 0.4914; 0.3276 0.3314 0.3942; 0.8056 0.8362 0.3891; 0.3541 0.7888 0.3867; 0.8286 0.2953 0.3850; 0.1457 0.1686 0.2894; 0.6759 0.6401 0.2884; 0.7063 0.0992 0.2880; 0.1889 0.6175 0.2800"}}, "notes_on_the_results": {"doubts": ["Any faces with which it leaves its phase are passed over, so its faces needn't be those that it has at other thicknesses.", "Its outer layers have turned into another phase, which may grow further in. So its energy and stress include that change, depend on how far it has gone, and aren't its faces' own.", "No barrier towards the lower film was calculated, so this one may only rest on a shoulder on the way there.", "The bare film leaves this phase, so the energy of the change from it includes that, and is only rough. "]}, "run_times": ["a crystal's r²SCAN+rVV10 relaxation in VASP, with steps from PET-MAD, 6 runs (12 atoms): 264 to 519 s each on 8 vCPUs (AMD EPYC).", "a search of the faces with the learned potential PET-MAD, 5 runs (60 to 61 atoms): 349 to 667 s each on 16 vCPUs (AMD EPYC, Intel Xeon).", "a film's r²SCAN+rVV10 relaxation in VASP, with steps from PET-MAD, 10 runs (60 to 61 atoms): 759 to 2,321 s each on 16 vCPUs (AMD EPYC).", "relaxations with the learned potential PET-MAD (61 atoms): 57 s on 8 vCPUs (Intel Xeon).", "a film's single points in VASP, in r²SCAN+rVV10, r²SCAN, PBEsol and the LDA, with Bader's charges by critic2, 2 runs (60 to 61 atoms): 1,233 to 1,419 s each on 16 vCPUs (AMD EPYC).", "a film's one-shot HSE06 single point in VASP, after one in r²SCAN+rVV10, 2 runs (60 to 61 atoms): 1,154 to 1,504 s each on 16 vCPUs (AMD EPYC).", "a crystal's single points in VASP, in r²SCAN+rVV10, r²SCAN, PBEsol and the LDA, with Bader's charges by critic2, 2 runs (12 atoms): 163 to 290 s each on 8 vCPUs (AMD EPYC).", "a crystal's one-shot HSE06 single point in VASP, after one in r²SCAN+rVV10, 3 runs (12 atoms): 122 to 170 s each on 8 vCPUs (AMD EPYC).", "a crystal's r²SCAN+rVV10 relaxation in VASP, with steps from PET-MAD, 3 runs (12 to 24 atoms): 415 to 482 s each on 16 vCPUs (AMD EPYC).", "a crystal's single points in VASP, in r²SCAN+rVV10, r²SCAN, PBEsol and the LDA, with Bader's charges by critic2 (12 atoms): 176 s on 16 vCPUs (AMD EPYC).", "a molecule's r²SCAN+rVV10 relaxation in VASP, and its single points in the other functionals, 2 runs (2 to 3 atoms): 457 to 496 s each on 16 vCPUs (AMD EPYC)."]}